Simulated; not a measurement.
{"formula": "SrHfZrIr2", "space_group": "I-4m2", "property": "plasma frequency and Fermi velocity", "method": {"name": "r²SCAN", "program": "The DFT code and BoltzTraP2 26.3.1", "known_error": "In our tests on 28 metals, its plasma frequencies missed the measured ones by 13% in the median and were mostly too high, most of all in the magnets Fe and FeSn, at 1.7 and 2.6 times the measured."}, "notes": ["BoltzTraP2 interpolated the bands from 399 irreducible k-points. The sums over the Fermi surface are at 300 K, without spin–orbit coupling. The plasma frequency is Drude's, unscreened. All electrons are taken to have one mean free path λ, which isn't calculated. Correlations that make electrons heavier are left out."], "values": {"plasma_frequency_eV": 3.3, "rms_fermi_velocity_1e5_m_per_s": 3.69, "resistivity_times_mean_free_path_1e-16_ohm_m2": 19.0, "lowest_plasma_frequency_eV": 3.05, "highest_plasma_frequency_eV": 3.75, "resistivity_times_mean_free_path_along_best_axis_1e-16_ohm_m2": 14.5, "resistivity_times_mean_free_path_along_worst_axis_1e-16_ohm_m2": 22.5}, "structure": {"cell": {"a": 4.52, "c": 11.202}, "sites": [["Sr", "2a", 0, 0, 0], ["Hf", "2c", 0, 0.5, 0.25], ["Zr", "2d", 0, 0.5, 0.75], ["Ir", "4e", 0, 0, 0.3815]], "relaxed_in": "r²SCAN", "starting_structure": "a calculated one from the Alexandria database"}, "ground_state": {"method": "r²SCAN", "program": "dft", "energy_above_hull_meV_per_atom": 57, "magnetic_order": "none"}, "notes_on_the_results": {"notes": ["The plasma frequency is 3.05 eV in the ab plane and 3.75 along c, with a root mean square of 3.30. On their own k-mesh, these sums have 0.70 states per eV and atom at the Fermi level.", "The resistivity times λ is 22.5 × 10⁻¹⁶ Ω m² in the ab plane and 14.5 along c, with a harmonic mean of 19.0."]}, "run_times": {"this_property": ["r²SCAN single point with band energies, 4 runs (5 atoms, 400 k-points): from 12 s (bands at 66 k-points) to 39 s (bands at 320 k-points) on 4 vCPUs (AMD EPYC), summing to 91 s.", "r²SCAN single point with band energies (5 atoms, 400 k-points, bands at 399 k-points): 7 s on 16 vCPUs (AMD EPYC).", "BoltzTraP2, band interpolation and Boltzmann transport, 3 runs (5 atoms): from 3 s (3 bands, 66 irreducible k-points) to 5 s (4 bands, 399 irreducible k-points) on 4 vCPUs (AMD EPYC), summing to 11 s.", "Together these used 8.7 vCPU-minutes."]}}